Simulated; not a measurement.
{"step": "SiF3CH3* → CH3* + SiF3*", "face": "NbSi₂(10-12)", "about": "Part of a network of reactions for the thermal atomic layer deposition of NbSi2 on itself. The slab was cut from the crystal at rev-vdW-DF2's lattice (a = 4.810, c = 6.607 Å), and is 7.6 Å thick, with its lowest 52% of atoms held and Si outermost. In rev-vdW-DF2 it had the lowest surface energy, by only 1 to 3%, of 24 endings of 6 low-index faces that aren't polar, each in its smallest cell, at chemical potentials midway between those of the film's equilibria with its two neighbouring solids. In rev-vdW-DF2's tests of this slab with Cl, CO and an adatom, a finer k-mesh than the energies' moved an energy of adsorption by up to 0.006 eV (0.5%), a wider cell (where the site was the same) by 0.01 eV (1.0%), and more held layers by 0.03 eV (2.5%), where the percentages are of those energies' mean size.", "method": "Plane-wave PAW DFT in our DFT code. rev-vdW-DF2 made the structures and vibrations, from starts that learned potentials proposed, and r²SCAN+rVV10, optB88-vdW and RPBE are single points on those structures. optB88-vdW is close kin to rev-vdW-DF2, so their agreement shows little, and RPBE has no dispersion, so it binds large fragments too weakly. A star marks what is adsorbed. Each fragment is alone in its cell on a clean face, where a film that grows is crowded and rough. Energies are electronic, with no zero-point energy unless they say so. The slab is Nb27Si60, with its lowest 45 atoms held, in a cell of 1.53 nm² by 25 Å, with a dipole correction. Its k-mesh is 2×2 shifted for structures and 3×3 shifted for energies, which are extrapolated from a Gaussian smearing of 0.2 eV. Each energy had a search for lower electronic states. rev-vdW-DF2's also tested for a magnet, and the other methods have spin only where it found one. Wavenumbers are with the slab held still, so by the reduced mass the stretch of a bond to one of its atoms is too low, by up to about half where that atom is much the lighter. Reactants and products are each at their lowest found, and apart, from runs that aren't among those timed here. For a metal complex that any cycle doses, a whole silane, H2, O2, O3 and N2O, that is only among the forms in which it lands from the gas. Free molecules and solids were relaxed in rev-vdW-DF2 too, in cells and meshes of their own, and each method has one cutoff for them and the slab. Atoms count as bonded within 1.22 times the sum of their covalent radii plus 0.1 Å, and hollows of different stacking aren't told apart.", "search": "The learned potential PET-MAD began 18 scans and 40 guesses with the bonds half made, and refined the lowest, which it also tried at 24 other places. Another learned potential climbed from 32 copies of the lowest tops. DFT tried 3 of the lowest paths, and a lower one may exist. Moves between sites and conformers are taken to be faster than the step. One calculator jumped between all these structures, which is the likely cause of any warning on its trajectory's energy.", "known_errors": ["Against 15 barriers of small molecules on Ru, Rh, Ir and NiAl, derived from measurements (three are those of functionals that match molecular beams, one of them RPBE), the mean absolute error was 0.41 eV (46% of the mean size) in rev-vdW-DF2, 0.50 (55%) in r²SCAN+rVV10, 0.35 (39%) in optB88-vdW and 0.16 (18%) in RPBE. On average rev-vdW-DF2 put the 7 from the gas 0.56 eV (77%) too low, the 5 splittings on the surface 0.29 eV (31%) too low and the 3 recombinations 0.28 eV (22%) too high. In rev-vdW-DF2, 29 differences between them of over 0.2 eV (0.87 on average) were 58% off, and 86% had the right sign. So rev-vdW-DF2 missed our pass mark (0.2 eV and 25%, with differences under 50% off and 85% right in sign). RPBE met it. Trends between faces are barely tested. No measured case had a halogen, a precursor or a large ligand, or was on Mo or a silicide.", "A random 162 steps were searched again on PET-MAD alone, about three times as hard and from another seed. In rev-vdW-DF2 its top was over 0.1 eV lower (about 14% of a typical barrier) in 24, and that much higher in 11. Only 10 of the lower ones were converged saddles that lead to the products, and those were at most 0.5 eV lower.", "As a test of the program alone, VASP made r²SCAN+rVV10 single points on the same structures for 1099 steps of smaller fragments without spin. Its barriers differed from our DFT code's by a mean 0.004 eV (0.6% of their mean size), and by at most 0.03."], "outcome": "The top is a saddle that was converged on DFT's forces, with a negative curvature along its mode. DFT relaxations from its two sides gave the structures before and after it. Those could stop at 0.05 eV/Å, so either may be a shelf and no true minimum. It's the highest point of a path of several stages, not all of which DFT followed.", "top_above_the_reactants_eV": {"rev-vdW-DF2": 1.16, "r²SCAN+rVV10": 1.1, "optB88-vdW": 1.25, "RPBE": 1.75, "range": "0.65 eV, 49% of their mean size (0.15 eV without RPBE)"}, "top_above_the_free_molecule_eV": {"rev-vdW-DF2": 0.85, "r²SCAN+rVV10": 0.77, "optB88-vdW": 0.85, "RPBE": 1.84, "range": "1.07 eV, 99% of their mean size (0.08 eV without RPBE)", "signs": "agree"}, "reaction_energy_eV": {"rev-vdW-DF2": -0.34, "r²SCAN+rVV10": -0.39, "optB88-vdW": -0.23, "RPBE": 0.05, "range": "0.44 eV, 174% of their mean size (0.16 eV without RPBE)", "signs": "differ, but only by RPBE's"}, "rates": {"about": "By transition-state theory, at kT/h over the highest in free energy of the top and the two sides, with no tunnelling, diffusion or count of equivalent paths. Where two fragments meet, a constant is per site, and is to be multiplied by both coverages. The adsorbate's atoms vibrate harmonically on a rigid slab, with imaginary modes and those under 50 cm⁻¹ raised to that, which understates the entropy of what is loosely bound.", "°C": [200, 300, 400], "forward": {"rev-vdW-DF2_zero_point_change_to_the_top_eV": -0.06, "rev-vdW-DF2_prefactor_over_the_top_at_300_°C_per_s": "7.9e+10", "log10_rate_constant_per_s": {"rev-vdW-DF2": [-0.8, 1.2, 2.7], "r²SCAN+rVV10": [-0.2, 1.8, 3.1], "optB88-vdW": [-1.8, 0.4, 2.0], "RPBE": [-7.2, -4.0, -1.8], "range": [7.0, 5.8, 4.9], "range_without_RPBE": [1.6, 1.4, 1.1]}}, "backward": {"rev-vdW-DF2_zero_point_change_to_the_top_eV": -0.02, "rev-vdW-DF2_prefactor_over_the_top_at_300_°C_per_s": "1.3e+12", "log10_rate_constant_per_s": {"rev-vdW-DF2": [-3.7, -0.9, 1.1], "r²SCAN+rVV10": [-3.6, -0.8, 1.1], "optB88-vdW": [-3.5, -0.8, 1.2], "RPBE": [-5.8, -2.6, -0.4], "range": [2.3, 1.8, 1.6], "range_without_RPBE": [0.2, 0.1, 0.1]}}, "from_the_gas": {"about": "Of an ideal gas that is trapped at every collision, and then either leaves or takes this step, on 15 sites a nm².", "collisions_per_site_and_s_at_10_Pa": [8100.0, 7300.0, 6800.0], "log10_chance_per_collision": {"rev-vdW-DF2": [-13.5, -11.8, -10.5], "r²SCAN+rVV10": [-12.6, -11.0, -9.9], "optB88-vdW": [-13.5, -11.8, -10.6], "RPBE": [-24.0, -20.5, -18.0], "range": [11.4, 9.5, 8.1], "range_without_RPBE": [0.9, 0.8, 0.7]}}}, "in_rev-vdW-DF2": {"apart": {"SiF3CH3*": "no bond to the slab", "CH3*": "C to 1 Nb and 1 Si; H to 1 Nb", "SiF3*": "Si to 1 Nb"}, "along_the_path": {"before": {"eV_against_the_top_on_the_structures_mesh": -0.04, "parting_C1–Si5_Å": 2.1, "bonded": "C to 1 Nb; Si to 1 Nb and 1 Si; F to 1 Nb"}, "top": {"eV_against_the_top_on_the_structures_mesh": 0.0, "parting_C1–Si5_Å": 2.5, "bonded": "C to 1 Nb; Si to 2 Nb and 1 Si; F to 1 Nb"}, "after": {"eV_against_the_top_on_the_structures_mesh": -0.98, "parting_C1–Si5_Å": 3.43, "bonded": "C to 1 Nb and 1 Si; Si to 2 Nb; F to 1 Nb"}}, "at_the_top": {"bonds_to_the_slab_Å": {"C1–Nb(s)": [2.48], "Si5–Nb(s)": [2.56, 3.29], "Si5–Si(s)": [2.85], "F7–Nb(s)": [2.43]}, "own_bonds_Å": {"C1–H2": 1.1, "C1–H3": 1.1, "C1–H4": 1.1, "Si5–F6": 1.61, "Si5–F7": 1.71, "Si5–F8": 1.63}, "bader_charge_e": -0.85, "bader_charges_e": {"C1": -0.44, "H2": 0.01, "H3": 0.01, "H4": 0.04, "Si5": 2.13, "F6": -0.86, "F7": -0.87, "F8": -0.85}, "work_function_eV": {"clean": 4.98, "with_it": 5.28}, "d_band_centre_of_the_bonded_atoms_when_clean_eV": 0.62, "largest_move_of_a_slab_atom_Å": 0.91, "wavenumbers_cm-1": "111i 68 80 92 128 175 183 200 231 279 310 348 421 564 635 681 772 823 1181 1390 1429 2908 2970 3004", "structure_Å": "C1 0.00 0.00 1.59; H2 -0.43 -0.93 1.98; H3 1.06 -0.16 1.33; H4 0.06 0.69 2.44; Si5 -1.87 1.66 1.57; F6 -2.72 0.84 2.67; F7 -2.97 2.91 1.19; F8 -0.95 2.60 2.55; Nb(s) -1.00 0.59 -0.60; Nb(s) -2.41 3.50 -1.10; Si(s) 0.02 3.02 -0.07"}}, "notes": ["SiF3CH3* is taken as it lands from the gas, with no full bond from its Si to the slab. A form with one may be much lower, and may be the one in which it lands on another face."], "notes_on_the_results": {"doubts": ["The top moves an atom of the slab by 0.91 Å, so it doesn't simply lie on the face as that was cut."]}, "run_times": ["a search for a fragment's poses with the learned potential PET-MAD (95 atoms): 717 s on 16 vCPUs (AMD EPYC).", "a search for a step's saddles with the learned potential PET-MAD (95 atoms): 2,386 s on 16 vCPUs (Intel Xeon).", "rev-vdW-DF2 search for a saddle and its ends in our DFT code, with the learned potential PET-MAD choosing the steps, 2 runs (95 atoms): 631 to 8,797 s each on 16 vCPUs (AMD EPYC, Intel Xeon).", "rev-vdW-DF2 relaxation of a slab in our DFT code (87 atoms): 33 s on 16 vCPUs (AMD EPYC).", "rev-vdW-DF2 single point on a slab in our DFT code, with a search for lower electronic states, 3 runs (87 to 95 atoms): 16 to 219 s each on 16 vCPUs (AMD EPYC).", "r²SCAN+rVV10 single point on a slab in our DFT code, with a search for lower electronic states, 2 runs (87 to 95 atoms): 89 to 188 s each on 16 vCPUs (AMD EPYC).", "optB88-vdW single point on a slab in our DFT code, with a search for lower electronic states, 2 runs (87 to 95 atoms): 48 to 51 s each on 16 vCPUs (AMD EPYC).", "RPBE single point on a slab in our DFT code, with a search for lower electronic states, 2 runs (87 to 95 atoms): 24 to 73 s each on 16 vCPUs (AMD EPYC).", "searches for saddles and their ends with a learned potential, and not DFT (95 atoms): 9 s on one shared H100.", "rev-vdW-DF2 force constants of an adsorbate by finite differences in our DFT code, 2 runs (95 atoms): 360 to 426 s each on 16 vCPUs (AMD EPYC)."]}